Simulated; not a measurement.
{"formula": "VPd4Cu", "space_group": "Pmmm", "property": "plasma frequency and Fermi velocity", "method": {"name": "r²SCAN", "program": "The DFT code and BoltzTraP2 26.3.1", "known_error": "In our tests on 28 metals, its plasma frequencies missed the measured ones by 13% in the median and were mostly too high, most of all in the magnets Fe and FeSn, at 1.7 and 2.6 times the measured."}, "notes": ["BoltzTraP2 interpolated the bands from 3985 irreducible k-points. The sums over the Fermi surface are at 300 K, without spin–orbit coupling. The plasma frequency is Drude's, unscreened. All electrons are taken to have one mean free path λ, which isn't calculated. Correlations that make electrons heavier are left out.", "These are the figures of the magnetic order that is given, and can change much with that order.", "The remaining notes are on the crystal's structure and ground state.", "r²SCAN can give a metal moments that are too large, or that the real one lacks, and can choose the wrong order."], "structure": {"cell": {"a": 2.74, "b": 3.813, "c": 8.132}, "sites": [["V", "1a", 0, 0, 0], ["Pd", "2q", 0, 0, 0.3362], ["Pd", "2t", 0.5, 0.5, 0.1639], ["Cu", "1h", 0.5, 0.5, 0.5]], "relaxed_in": "r²SCAN", "starting_structure": "a calculated one from the Alexandria database"}, "values": {"plasma_frequency_eV": 3.42, "rms_fermi_velocity_1e5_m_per_s": 3.3, "resistivity_times_mean_free_path_1e-16_ohm_m2": 15.2, "lowest_plasma_frequency_eV": 2.88, "highest_plasma_frequency_eV": 4.13, "resistivity_times_mean_free_path_along_best_axis_1e-16_ohm_m2": 12.2, "resistivity_times_mean_free_path_along_worst_axis_1e-16_ohm_m2": 18.7}, "ground_state": {"method": "r²SCAN", "program": "dft", "energy_above_hull_meV_per_atom": 32, "magnetic_order": "antiferromagnetic"}, "notes_on_the_results": {"notes": ["The plasma frequency is 4.13 eV along a, 3.12 along c and 2.88 along b, with a root mean square of 3.42. On their own k-mesh, these sums have 0.58 states per eV and atom at the Fermi level.", "The resistivity times λ is 12.2 × 10⁻¹⁶ Ω m² along a, 16.2 along c and 18.7 along b, with a harmonic mean of 15.2."]}, "run_times": {"this_property": ["r²SCAN single point with band energies, 23 runs (12 atoms, 768 k-points, spin-polarised): from 41 s (bands at 362 k-points) to 80 s (bands at 363 k-points) on 16 vCPUs (AMD EPYC), summing to 24 min.", "BoltzTraP2, band interpolation and Boltzmann transport, 4 runs (12 atoms, 18 bands): from 5 s (93 irreducible k-points) to 17 s (1,409 irreducible k-points) on 4 vCPUs (Intel Xeon), summing to 38 s.", "BoltzTraP2, band interpolation and Boltzmann transport (12 atoms, 18 bands, 3,985 irreducible k-points): 61 s on 32 vCPUs (AMD EPYC).", "Together these used 6.9 vCPU-hours."]}}